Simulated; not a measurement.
{"series": "Permittivity and gap: perovskite SrMO₃ with 1 La for Sr and 1 K for Sr in 8 formula units, in the lowest arrangement found, stress-free", "what_changes": "M", "about": "These values are gathered from the members' own records, and the series may have further members that aren't given here. A pair of members is compared in the methods that have both. The methods disagree on it if two put it in opposite orders, each by more than any stated margin, and it's otherwise too close to tell if one is within that margin. Signs are counted likewise. A percentage is null where the mean size is within the margin. Agreement between methods doesn't show that they're right.", "quantities": [{"quantity": "1000 over the mean static permittivity", "methods_and_checks": ["DFT in VASP at 0 K, in small ordered cells, from structures that the learned potential PET-MAD proposed. Each functional has its own relaxations. A ferroelectric cell's permittivity is that of one frozen domain. So a dopant or strain that makes it more polar can lower it here, and yet raise it at room temperature, by bringing the Curie point nearer. No such permittivity has a check against measurements. Of the checks against measurements that bear on such cells, r²SCAN+rVV10 passed 2 and missed 1, as the members' records say. It missed the check of changes with doping and alloying. A doped cell is one arrangement in one shape of cell, either of which can decide the sign of a change."], "members": [{"member": "Hf", "note": "By formal charges, its ions' shifts give a polarisation in µC/cm² of 3.5 in r²SCAN+rVV10, 4.2 in PBEsol and 4.3 in the LDA.", "r²SCAN+rVV10": 36.6, "PBEsol": 33.8, "LDA": 36.2}, {"member": "Zr", "note": "By formal charges, its ions' shifts give a polarisation in µC/cm² of 4.4 in r²SCAN+rVV10, 5.1 in PBEsol and 5.1 in the LDA. Its own record lists a doubt.", "r²SCAN+rVV10": 29.8, "PBEsol": 27.6, "LDA": 30.9}], "agreement": {"margin": 0.5, "all methods": {"on_each_member's_sign": {"agree": 2, "disagree": 0}, "on_each_pair's_order": {"agree": 1, "disagree": 0}}, "PBEsol against r²SCAN+rVV10": {"on_each_member's_sign": {"agree": 2, "disagree": 0}, "on_each_pair's_order": {"agree": 1, "disagree": 0}, "mean_difference": -2.5, "mean_absolute_difference_as_percent_of_the_mean_size": 7.5, "mean_absolute_difference_in_changes_between_members_as_percent_of_their_mean_size": 8.8}, "LDA against r²SCAN+rVV10": {"on_each_member's_sign": {"agree": 2, "disagree": 0}, "on_each_pair's_order": {"agree": 1, "disagree": 0}, "mean_difference": 0.35, "mean_absolute_difference_as_percent_of_the_mean_size": 2.3, "mean_absolute_difference_in_changes_between_members_as_percent_of_their_mean_size": 22.1}}}, {"quantity": "the permittivity between fields of ±1 MV/cm along the most polarisable axis", "methods_and_checks": ["DFT in VASP at 0 K, in small ordered cells, from structures that the learned potential PET-MAD proposed. Each functional has its own relaxations. For such cells it has no check against measurements. A doped cell is one arrangement in one shape of cell, either of which can decide the sign of a change."], "members": [{"member": "Hf", "r²SCAN+rVV10": 28.7, "PBEsol": 31.1, "LDA": 29.0}, {"member": "Zr", "note": "Its own record lists a doubt.", "r²SCAN+rVV10": 35.1, "PBEsol": 38.2, "LDA": 33.9}], "agreement": {"margin": 1.0, "all methods": {"on_each_member's_sign": {"agree": 2, "disagree": 0}, "on_each_pair's_order": {"agree": 1, "disagree": 0}}, "PBEsol against r²SCAN+rVV10": {"on_each_member's_sign": {"agree": 2, "disagree": 0}, "on_each_pair's_order": {"agree": 1, "disagree": 0}, "mean_difference": 2.75, "mean_absolute_difference_as_percent_of_the_mean_size": 8.6, "mean_absolute_difference_in_changes_between_members_as_percent_of_their_mean_size": 10.9}, "LDA against r²SCAN+rVV10": {"on_each_member's_sign": {"agree": 2, "disagree": 0}, "on_each_pair's_order": {"agree": 1, "disagree": 0}, "mean_difference": -0.45, "mean_absolute_difference_as_percent_of_the_mean_size": 2.4, "mean_absolute_difference_in_changes_between_members_as_percent_of_their_mean_size": 23.4}}}, {"quantity": "the gap, in eV", "methods_and_checks": ["DFT in VASP at 0 K, in small ordered cells, from structures that the learned potential PET-MAD proposed. Each functional has its own relaxations, but for the hybrids and any G₀W₀, which are on the r²SCAN+rVV10 structures. Of the checks against measurements that bear on such cells, HSE06 passed 1 and missed none, as the members' records say. A doped cell is one arrangement in one shape of cell, either of which can decide the sign of a change."], "members": [{"member": "Hf", "r²SCAN+rVV10": 4.76, "PBEsol": 4.18, "LDA": 4.16, "HSE06": 5.86, "dielectric-dependent hybrid": 6.36}, {"member": "Zr", "note": "Its own record lists a doubt.", "r²SCAN+rVV10": 4.31, "PBEsol": 3.77, "LDA": 3.8, "HSE06": 5.38, "dielectric-dependent hybrid": 5.79}], "agreement": {"margin": 0.02, "all methods": {"on_each_member's_sign": {"agree": 2, "disagree": 0}, "on_each_pair's_order": {"agree": 1, "disagree": 0}}, "PBEsol against r²SCAN+rVV10": {"on_each_member's_sign": {"agree": 2, "disagree": 0}, "on_each_pair's_order": {"agree": 1, "disagree": 0}, "mean_difference": -0.56, "mean_absolute_difference_as_percent_of_the_mean_size": 12.3, "mean_absolute_difference_in_changes_between_members_as_percent_of_their_mean_size": 8.9}, "LDA against r²SCAN+rVV10": {"on_each_member's_sign": {"agree": 2, "disagree": 0}, "on_each_pair's_order": {"agree": 1, "disagree": 0}, "mean_difference": -0.555, "mean_absolute_difference_as_percent_of_the_mean_size": 12.2, "mean_absolute_difference_in_changes_between_members_as_percent_of_their_mean_size": 20.0}, "HSE06 against r²SCAN+rVV10": {"on_each_member's_sign": {"agree": 2, "disagree": 0}, "on_each_pair's_order": {"agree": 1, "disagree": 0}, "mean_difference": 1.09, "mean_absolute_difference_as_percent_of_the_mean_size": 23.9, "mean_absolute_difference_in_changes_between_members_as_percent_of_their_mean_size": 6.7}, "dielectric-dependent hybrid against r²SCAN+rVV10": {"on_each_member's_sign": {"agree": 2, "disagree": 0}, "on_each_pair's_order": {"agree": 1, "disagree": 0}, "mean_difference": 1.54, "mean_absolute_difference_as_percent_of_the_mean_size": 34.0, "mean_absolute_difference_in_changes_between_members_as_percent_of_their_mean_size": 26.7}}}]}